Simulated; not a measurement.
{"formula": "SrTiF6·2H2O", "space_group": "P2_1/c", "property": "electric field gradients and quadrupole couplings", "method": {"name": "r²SCAN", "program": "dft", "known_error": "In our tests on 74 crystals, 83 quadrupole couplings of various elements lay typically 10% from the measured ones, and within 25% four times in five, though small ones can be far off."}, "notes": ["The gradients are for atoms at rest. Vzz is the tensor's principal value of largest size. A coupling is the size of eQVzz/h, for the isotope's tabulated quadrupole moment Q (Stone, IAEA, INDC(NDS)-0833, 2021). A site's number counts its element's sites in the structure's order.", "Our tests had no ²H. Where water or a CH₃, NH₃ or NH₄ group turns, a measured coupling is an average, and can be far smaller.", "The remaining notes are on the crystal's structure and ground state.", "In a wide-gap oxide of Ti, V, Nb, Ta, Mo or W, the gap in r²SCAN is typically 0 to 15% below the measured edge of absorption, by our tests."], "caution": "Some of these results are doubtful; see the notes after them.", "structure": {"cell": {"a": 5.995, "b": 9.722, "c": 11.748, "beta": 110.55}, "sites": [["Sr", "4e", 0.2247, 0.1821, 0.0496], ["Ti", "4e", 0.1368, 0.5361, 0.23], ["O", "4e", 0.2047, 0.5852, 0.5906], ["O", "4e", 0.4411, 0.7003, 0.0127], ["H", "4e", 0.226, 0.6018, 0.6753], ["H", "4e", 0.3115, 0.6493, 0.571], ["H", "4e", 0.3245, 0.6509, 0.9456], ["H", "4e", 0.4737, 0.642, 0.0832], ["F", "4e", 0.002, 0.6555, 0.3137], ["F", "4e", 0.0084, 0.6385, 0.0886], ["F", "4e", 0.1443, 0.5673, 0.8131], ["F", "4e", 0.2741, 0.0585, 0.8776], ["F", "4e", 0.2767, 0.0898, 0.6565], ["F", "4e", 0.4128, 0.6474, 0.2689]], "relaxed_in": "r²SCAN", "starting_structure": "a calculated one from the Materials Project"}, "values": {"sites": {"Sr": {"Vzz_1e21_V_per_m2": 2.49, "asymmetry": 0.23, "isotope": "87Sr", "quadrupole_coupling_size_MHz": 18.3, "highest_NQR_line_MHz": 3.04}, "Ti": {"Vzz_1e21_V_per_m2": 1.05, "asymmetry": 0.38, "Vzz_axis": "at 74° to its shortest bond (to F)", "isotope": "49Ti", "quadrupole_coupling_size_MHz": 6.27, "highest_NQR_line_MHz": 1.32}, "O1": {"Vzz_1e21_V_per_m2": -13.7, "asymmetry": 0.82, "isotope": "17O", "quadrupole_coupling_size_MHz": 8.45, "highest_NQR_line_MHz": 2.3}, "O2": {"Vzz_1e21_V_per_m2": -14.4, "asymmetry": 0.82, "isotope": "17O", "quadrupole_coupling_size_MHz": 8.9, "highest_NQR_line_MHz": 2.42}, "H1": {"Vzz_1e21_V_per_m2": 3.84, "asymmetry": 0.1, "isotope": "2H", "quadrupole_coupling_size_MHz": 0.266, "highest_NQR_line_MHz": 0.206}, "H2": {"Vzz_1e21_V_per_m2": 3.58, "asymmetry": 0.12, "isotope": "2H", "quadrupole_coupling_size_MHz": 0.248, "highest_NQR_line_MHz": 0.193}, "H3": {"Vzz_1e21_V_per_m2": 3.58, "asymmetry": 0.12, "isotope": "2H", "quadrupole_coupling_size_MHz": 0.247, "highest_NQR_line_MHz": 0.193}, "H4": {"Vzz_1e21_V_per_m2": 4.23, "asymmetry": 0.11, "isotope": "2H", "quadrupole_coupling_size_MHz": 0.292, "highest_NQR_line_MHz": 0.227}, "F1": {"Vzz_1e21_V_per_m2": 5.49, "asymmetry": 0.1}, "F2": {"Vzz_1e21_V_per_m2": 5.4, "asymmetry": 0.24}, "F3": {"Vzz_1e21_V_per_m2": 5.04, "asymmetry": 0.65}, "F4": {"Vzz_1e21_V_per_m2": 5.32, "asymmetry": 0.41}, "F5": {"Vzz_1e21_V_per_m2": 5.1, "asymmetry": 0.24}, "F6": {"Vzz_1e21_V_per_m2": 4.96, "asymmetry": 0.27}}}, "ground_state": {"method": "r²SCAN", "program": "dft", "energy_above_hull_meV_per_atom": 0, "magnetic_order": "none"}, "notes_on_the_results": {"notes": ["Where the asymmetry is near 1, Vzz's sign and axis say little."]}, "run_times": {"this_property": ["r²SCAN single point with electric field gradients (56 atoms, 72 k-points): 23 s on 16 vCPUs (AMD EPYC)."]}}